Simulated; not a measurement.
{"material": "OsO₂ on c-BN(001)", "family": "contacts to nitride semiconductors", "design": {"semiconductor": "c-BN", "face": "(001)", "contact": "OsO2"}, "name": "OsO₂ on c-BN(001)", "semiconductor": "c-BN", "semiconductor_face": "(001)", "contact": "OsO2", "contact_structure": "relaxed from COD 9007542", "contact_space_group": "P4_2/mnm", "spin": "none, so any magnetic order is left out", "terminating_element": null, "segregated_element": null, "method": "Periodic cells of alternating semiconductor and contact, each with two interfaces and its own orientation of the contact, which takes the strain. The learned potential PET-MAD chose each cell's endings and arrangement. Our DFT code then relaxed all but the semiconductor's middle in r²SCAN (PAW, 480 eV). A barrier joins r²SCAN's Fermi level to the bulk's HSE06 band edges through the electrostatic potential in that middle, with spin–orbit coupling in the valence edge. It and the interface energy are means of the cell's two interfaces. The interface energy is against the bulk semiconductor and the strained contact, whose strain energy is the learned potential's, at the chemical potentials given, which are in the middle of any range that is left free, and against the pure element for any added atoms. That with no reservoir has each cell at the potentials that favour it least, of those that the two crystals allow. A relaxation has settled once its forces are under 0.12 eV/Å and the next step promises under 0.03 eV, or once they are under 0.35 eV/Å and two steps have gained under 0.03 eV.", "check_against_measurements": {"summary": "This method failed its comparison with measurements on such contacts. Against published electron barriers of 13 contacts on GaN and AlN, it was 1.16 eV off (root mean square), though studies of n-type and p-type layers differ by more than that among themselves. Within one study, the difference between two contacts was 1.00 eV off, which is worse than the 0.42 eV of predicting none. AlGaN₂, BN, most compounds and interface energies are unchecked. That comparison came before the search was made to favour stoichiometric faces, and a rerun of most of its cases was still worse than predicting none. The calculated gaps of GaN and AlN are 3.15 and 5.61 eV, against a measured 3.43 (Liu et al., MRS Proceedings) and 6.02 (Physical Review B 82, 075208, 2010). So these values are this method's, and aren't known to be a real contact's.", "properties": {}}, "notes": ["every interface is clean and at 0 K; the search lets the outer 3 to 4 Å of each crystal mix, which for a reactive metal can take up most or all of the contact, as that may be only 11 Å thick", "the search is short and can miss the lowest arrangement, and the barriers have no image lowering or band bending", "the k-mesh is shifted to leave out the zone's centre, so states at a band's very edge aren't sampled; a negative barrier means that the Fermi level lies in the band, and its size is rough", "VASP supplied the band edges' small steps from the k-mesh to the true extrema, and the spin–orbit shift", "in choosing the cells, any more or less N than a stoichiometric face has was priced at whichever end of the semiconductor's range of chemical potentials favours it least"], "caution": "Some of these results are doubtful; see the notes after them.", "electron_barrier_eV": 3.13, "hole_barrier_eV": 2.65, "hse06_band_gap_eV": 5.78, "interface_energy_J_per_m2": -1.25, "interface_energy_with_no_reservoir_J_per_m2": 1.49, "values_are": "means over the cells", "cells_without_a_result": 0, "barrier_standard_error_eV": 0.85, "barrier_standard_error_is": "from the difference between a cell's two interfaces", "chemical_potentials_against_the_elements_eV": {"B": -1.32, "N": -1.32, "Os": -1.57, "O": -0.79}, "cells": [{"contact_face": "(100)", "contact_strains_percent": [-1.6, -7.0], "area_angstrom2": 39.2, "formula": "B60N54O37Os15", "electron_barrier_eV": 3.13, "hole_barrier_eV": 2.65, "interface_energy_J_per_m2": -1.25, "rough_electron_barriers_at_the_semiconductors_upper_and_lower_faces_from_the_field_in_its_middle_eV": [3.98, 2.27], "k_mesh": [6, 4, 1], "largest_force_eV_per_angstrom": 0.287, "relaxation_settled": true, "thickest_mixed_layer_angstrom": 0.0, "contact_atoms": 52, "contact_atoms_over_3.6_angstrom_from_the_semiconductors": 31, "structure_from_the_learned_potential": {"lattice_angstrom": [[5.11, 0.0, 0.0], [0.0, 7.665, 0.0], [-0.782, 3.108, 30.922]], "species": ["O", "O", "O", "O", "O", "O", "Os", "Os", "Os", "O", "O", "O", "O", "O", "O", "B", "B", "B", "B", "B", "B", "N", "N", "N", "N", "N", "N", "B", "B", "B", "B", "B", "B", "N", "N", "N", "N", "N", "N", "B", "B", "B", "B", "B", "B", "N", "N", "N", "N", "N", "N", "B", "B", "B", "B", "B", "B", "N", "N", "N", "N", "N", "N", "B", "B", "B", "B", "B", "B", "N", "N", "N", "N", "N", "N", "B", "B", "B", "B", "B", "B", "N", "N", "N", "N", "N", "N", "B", "B", "B", "B", "B", "B", "N", "N", "N", "N", "N", "N", "B", "B", "B", "B", "B", "B", "N", "N", "N", "N", "N", "N", "B", "B", "B", "B", "B", "B", "N", "N", "N", "N", "N", "N", "B", "B", "B", "B", "B", "B", "O", "O", "O", "O", "O", "O", "Os", "Os", "O", "Os", "O", "O", "O", "O", "O", "O", "Os", "Os", "Os", "O", "O", "O", "O", "O", "O", "Os", "Os", "Os", "O", "O", "O", "O", "O", "O", "Os", "Os", "Os"], "cartesian_positions_angstrom": [[3.725, 4.647, -13.02], [1.917, 7.152, -12.97], [0.292, 2.111, -12.92], [4.46, 7.216, -12.432], [2.81, 2.009, -12.426], [1.149, 4.637, -12.334], [4.674, 5.538, -11.589], [1.343, 2.891, -11.48], [2.899, 0.248, -11.462], [1.451, 1.223, -10.269], [3.954, 1.282, -10.153], [5.09, 3.829, -9.908], [2.491, 3.776, -9.847], [2.596, 6.46, -9.839], [0.029, 6.453, -9.808], [3.797, 3.792, -9.09], [1.302, 6.406, -9.047], [1.265, 3.846, -9.024], [3.838, 6.399, -9.002], [1.317, 1.26, -8.936], [3.866, 1.262, -8.864], [1.246, 2.538, -8.142], [3.83, 5.092, -8.148], [1.286, 5.113, -8.137], [1.282, 0.008, -8.117], [3.834, 2.546, -8.1], [3.839, 7.658, -8.066], [2.559, 5.104, -7.224], [0.002, 5.105, -7.227], [2.554, 2.545, -7.185], [5.108, 2.551, -7.174], [2.555, -0.004, -7.167], [0.011, -0.002, -7.165], [2.546, 3.828, -6.328], [0.002, 3.833, -6.321], [2.559, 6.375, -6.317], [0.01, 6.376, -6.318], [2.558, 1.273, -6.303], [0.008, 1.274, -6.298], [1.277, 3.833, -5.402], [3.829, 3.829, -5.405], [3.84, 6.379, -5.403], [1.285, 6.376, -5.398], [1.285, 1.275, -5.388], [3.838, 1.273, -5.393], [1.279, -0.006, -4.511], [3.833, -0.006, -4.511], [3.83, 5.104, -4.514], [1.272, 5.102, -4.51], [1.279, 2.554, -4.51], [3.833, 2.548, -4.513], [2.554, -0.002, -3.602], [2.558, 2.558, -3.602], [2.552, 5.11, -3.605], [5.114, -0.002, -3.603], [5.11, 2.558, -3.603], [5.108, 5.11, -3.602], [2.555, 1.278, -2.71], [2.555, 3.832, -2.71], [2.555, 6.387, -2.71], [5.11, 1.278, -2.71], [5.11, 3.832, -2.71], [5.11, 6.387, -2.71], [3.832, 6.387, -1.807], [3.832, 1.278, -1.807], [3.832, 3.832, -1.807], [1.278, 6.387, -1.807], [1.278, 1.278, -1.807], [1.278, 3.832, -1.807], [3.832, 7.665, -0.903], [3.832, 2.555, -0.903], [3.832, 5.11, -0.903], [1.278, 7.665, -0.903], [1.278, 2.555, -0.903], [1.278, 5.11, -0.903], [0.0, 5.11, 0.0], [0.0, 0.0, 0.0], [0.0, 2.555, 0.0], [2.555, 5.11, 0.0], [2.555, 0.0, 0.0], [2.555, 2.555, 0.0], [0.0, 6.387, 0.903], [0.0, 1.278, 0.903], [0.0, 3.832, 0.903], [2.555, 6.387, 0.903], [2.555, 1.278, 0.903], [2.555, 3.832, 0.903], [1.278, 3.832, 1.807], [1.278, 6.387, 1.807], [1.278, 1.278, 1.807], [3.832, 3.832, 1.807], [3.832, 6.387, 1.807], [3.832, 1.278, 1.807], [1.278, 5.11, 2.71], [1.278, 7.665, 2.71], [1.278, 2.555, 2.71], [3.832, 5.11, 2.71], [3.832, 7.665, 2.71], [3.832, 2.555, 2.71], [2.555, 2.561, 3.609], [2.555, 5.12, 3.604], [2.554, 0.004, 3.607], [0.001, 2.555, 3.612], [0.002, 5.107, 3.61], [0.003, 0.004, 3.611], [2.555, 3.846, 4.496], [2.558, 1.276, 4.512], [2.547, 6.394, 4.512], [0.005, 3.83, 4.515], [0.001, 6.388, 4.511], [0.004, 1.279, 4.522], [3.82, 3.838, 5.394], [1.297, 3.839, 5.403], [3.827, 1.282, 5.413], [1.292, 1.28, 5.417], [3.826, 6.391, 5.406], [1.278, 6.394, 5.419], [3.821, 2.574, 6.287], [3.823, 5.109, 6.291], [1.309, 2.566, 6.312], [1.293, 5.103, 6.31], [3.827, 7.659, 6.317], [1.276, 0.01, 6.332], [0.007, 2.557, 7.138], [5.107, 5.095, 7.156], [5.1, 0.026, 7.202], [2.577, 2.568, 7.262], [2.566, 5.152, 7.265], [2.551, 7.62, 7.266], [5.064, 1.344, 7.918], [0.032, 3.813, 7.963], [5.069, 6.331, 7.977], [2.524, 6.382, 8.039], [2.609, 1.275, 8.082], [2.631, 3.845, 8.106], [4.1, 3.844, 9.691], [3.902, 1.352, 9.753], [0.418, 0.306, 9.76], [0.363, 6.135, 9.967], [0.67, 4.17, 10.607], [3.867, 6.588, 10.804], [2.473, 1.366, 10.858], [3.033, 4.146, 11.373], [4.884, 1.669, 11.489], [1.334, 6.603, 11.592], [3.012, 5.921, 12.331], [4.748, 3.438, 12.225], [1.373, 0.834, 12.28], [1.217, 2.644, 13.129], [2.921, 0.041, 13.215], [4.638, 5.219, 13.17], [2.062, 5.172, 13.844], [3.783, 2.674, 13.776], [0.386, 0.121, 13.806], [2.172, 3.398, 14.663], [3.894, 0.88, 14.677], [0.482, 5.984, 14.686], [0.601, 4.2, 15.54], [2.29, 1.618, 15.542], [4.025, 6.771, 15.565], [3.133, 4.184, 16.158], [4.854, 1.66, 16.185], [1.457, 6.732, 16.195], [3.054, 5.96, 17.06], [4.724, 3.446, 17.053], [1.318, 0.854, 17.06]]}, "structure_relaxed_in_r2scan": {"lattice_angstrom": [[5.11, 0.0, 0.0], [0.0, 7.665, 0.0], [-0.686, 3.134, 30.971]], "species": ["O", "O", "O", "O", "O", "O", "Os", "Os", "Os", "O", "O", "O", "O", "O", "O", "B", "B", "B", "B", "B", "B", "N", "N", "N", "N", "N", "N", "B", "B", "B", "B", "B", "B", "N", "N", "N", "N", "N", "N", "B", "B", "B", "B", "B", "B", "N", "N", "N", "N", "N", "N", "B", "B", "B", "B", "B", "B", "N", "N", "N", "N", "N", "N", "B", "B", "B", "B", "B", "B", "N", "N", "N", "N", "N", "N", "B", "B", "B", "B", "B", "B", "N", "N", "N", "N", "N", "N", "B", "B", "B", "B", "B", "B", "N", "N", "N", "N", "N", "N", "B", "B", "B", "B", "B", "B", "N", "N", "N", "N", "N", "N", "B", "B", "B", "B", "B", "B", "N", "N", "N", "N", "N", "N", "B", "B", "B", "B", "B", "B", "O", "O", "O", "O", "O", "O", "Os", "Os", "O", "Os", "O", "O", "O", "O", "O", "O", "Os", "Os", "Os", "O", "O", "O", "O", "O", "O", "Os", "Os", "Os", "O", "O", "O", "O", "O", "O", "Os", "Os", "Os"], "cartesian_positions_angstrom": [[3.754, 4.631, -13.038], [1.926, 7.125, -12.976], [0.311, 2.095, -12.966], [4.482, 7.241, -12.458], [2.838, 1.98, -12.467], [1.174, 4.615, -12.36], [4.669, 5.551, -11.648], [1.346, 2.864, -11.528], [2.898, 0.227, -11.479], [1.455, 1.195, -10.288], [3.942, 1.316, -10.186], [5.098, 3.824, -9.906], [2.489, 3.768, -9.86], [2.595, 6.46, -9.837], [0.028, 6.445, -9.814], [3.8, 3.798, -9.115], [1.3, 6.409, -9.06], [1.267, 3.849, -9.049], [3.847, 6.402, -9.028], [1.31, 1.26, -8.966], [3.861, 1.275, -8.9], [1.251, 2.543, -8.144], [3.826, 5.098, -8.163], [1.283, 5.116, -8.147], [1.286, 0.012, -8.118], [3.832, 2.557, -8.112], [3.837, 7.666, -8.086], [2.556, 5.105, -7.245], [-0.002, 5.11, -7.249], [2.551, 2.556, -7.21], [5.104, 2.561, -7.202], [2.56, -0.002, -7.188], [0.005, 0.005, -7.191], [2.551, 3.832, -6.329], [0.001, 3.839, -6.326], [2.556, 6.38, -6.32], [0.002, 6.385, -6.325], [2.552, 1.282, -6.31], [0.001, 1.284, -6.306], [1.277, 3.836, -5.416], [3.831, 3.834, -5.417], [3.834, 6.385, -5.414], [1.278, 6.38, -5.414], [1.277, 1.28, -5.401], [3.832, 1.279, -5.403], [1.279, -0.004, -4.515], [3.835, -0.001, -4.513], [3.831, 5.11, -4.518], [1.276, 5.109, -4.516], [1.278, 2.558, -4.514], [3.833, 2.557, -4.515], [2.556, -0.002, -3.606], [2.555, 2.557, -3.606], [2.554, 5.109, -3.608], [5.113, -0.001, -3.606], [5.111, 2.557, -3.606], [5.108, 5.109, -3.608], [2.555, 1.278, -2.71], [2.555, 3.832, -2.71], [2.555, 6.387, -2.71], [5.11, 1.278, -2.71], [5.11, 3.832, -2.71], [5.11, 6.387, -2.71], [3.832, 6.387, -1.807], [3.832, 1.278, -1.807], [3.832, 3.832, -1.807], [1.278, 6.387, -1.807], [1.278, 1.278, -1.807], [1.278, 3.832, -1.807], [3.832, 7.665, -0.903], [3.832, 2.555, -0.903], [3.832, 5.11, -0.903], [1.278, 7.665, -0.903], [1.278, 2.555, -0.903], [1.278, 5.11, -0.903], [0.0, 5.11, 0.0], [0.0, 0.0, 0.0], [0.0, 2.555, 0.0], [2.555, 5.11, 0.0], [2.555, 0.0, 0.0], [2.555, 2.555, 0.0], [0.0, 6.387, 0.903], [0.0, 1.278, 0.903], [0.0, 3.832, 0.903], [2.555, 6.387, 0.903], [2.555, 1.278, 0.903], [2.555, 3.832, 0.903], [1.278, 3.832, 1.807], [1.278, 6.387, 1.807], [1.278, 1.278, 1.807], [3.832, 3.832, 1.807], [3.832, 6.387, 1.807], [3.832, 1.278, 1.807], [1.278, 5.11, 2.71], [1.278, 7.665, 2.71], [1.278, 2.555, 2.71], [3.832, 5.11, 2.71], [3.832, 7.665, 2.71], [3.832, 2.555, 2.71], [2.554, 2.557, 3.614], [2.553, 5.111, 3.614], [2.554, -0.0, 3.616], [0.0, 2.553, 3.62], [0.001, 5.108, 3.618], [0.001, 0.001, 3.621], [2.554, 3.836, 4.506], [2.55, 1.276, 4.509], [2.552, 6.389, 4.514], [-0.002, 3.831, 4.514], [0.005, 6.386, 4.515], [-0.0, 1.276, 4.523], [3.819, 3.836, 5.416], [1.288, 3.832, 5.416], [3.817, 1.272, 5.42], [1.288, 1.278, 5.429], [3.827, 6.391, 5.419], [1.283, 6.386, 5.429], [3.824, 2.564, 6.296], [3.818, 5.114, 6.31], [1.302, 2.562, 6.324], [1.288, 5.097, 6.319], [3.815, 7.653, 6.324], [1.276, 0.005, 6.335], [0.006, 2.56, 7.16], [5.105, 5.103, 7.17], [5.093, 0.017, 7.196], [2.578, 2.552, 7.271], [2.554, 5.13, 7.282], [2.542, 7.63, 7.292], [5.058, 1.331, 7.91], [0.027, 3.826, 7.977], [5.062, 6.345, 7.982], [2.501, 6.365, 8.074], [2.614, 1.273, 8.083], [2.613, 3.828, 8.115], [4.104, 3.846, 9.706], [3.976, 1.342, 9.808], [0.554, 0.355, 9.724], [0.534, 6.214, 9.936], [0.609, 4.315, 10.662], [4.033, 6.67, 10.856], [2.534, 1.435, 10.878], [3.228, 4.221, 11.42], [4.99, 1.658, 11.488], [1.46, 6.655, 11.6], [3.129, 5.961, 12.337], [4.882, 3.418, 12.267], [1.466, 0.836, 12.33], [1.351, 2.669, 13.18], [3.052, 0.086, 13.234], [4.746, 5.201, 13.168], [2.196, 5.211, 13.862], [3.929, 2.677, 13.823], [0.49, 0.115, 13.848], [2.308, 3.418, 14.689], [4.01, 0.886, 14.71], [0.576, 5.977, 14.695], [0.725, 4.195, 15.554], [2.396, 1.628, 15.575], [4.112, 6.771, 15.594], [3.273, 4.21, 16.183], [4.959, 1.661, 16.215], [1.553, 6.734, 16.213], [3.167, 5.982, 17.084], [4.875, 3.463, 17.058], [1.434, 0.859, 17.086]]}}], "notes_on_the_results": {"notes": ["a negative interface energy may mean that the two crystals gain by reacting, or may come from where a free chemical potential was put in its range. The barrier is that of the arrangements found, and another search could give a different one", "the search could add or remove atoms at the chemical potentials given, as if from a reservoir, and the interface energy includes what that gained; had the two crystals been their only source, with pure elements left over, the same cells would give 1.49 J/m², or less if those elements reacted in turn"]}, "run_times": ["structure search with the learned potential PET-MAD (166 atoms): 970 s on 16 vCPUs (Intel Xeon).", "r²SCAN relaxation in our DFT code (166 atoms): 342 s on 16 vCPUs (Intel Xeon).", "r²SCAN single point in our DFT code (166 atoms): 548 s on 16 vCPUs (Intel Xeon)."]}